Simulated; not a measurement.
{"formula": "Sr5Ca3Te8", "space_group": "R-3m", "property": "electric field gradients and quadrupole couplings", "method": {"name": "r²SCAN+rVV10", "program": "dft", "known_error": "In our tests on 74 crystals, 83 quadrupole couplings of various elements lay typically 10% from the measured ones, and within 25% four times in five, though small ones can be far off."}, "notes": ["The gradients are for atoms at rest. Vzz is the tensor's principal value of largest size. A coupling is the size of eQVzz/h, for the isotope's tabulated quadrupole moment Q (Stone, IAEA, INDC(NDS)-0833, 2021). A site's number counts its element's sites in the structure's order.", "Spin–orbit coupling is left out, which can move the gradients at and beside Te. In our tests it moved some heavy elements' by next to nothing, and Bi's in Bi₂Se₃ by over half.", "The remaining notes are on the crystal's structure and ground state.", "The gap in r²SCAN+rVV10 is typically 20 to 30% too narrow, by our tests.", "With spin–orbit coupling a gap in r²SCAN+rVV10 is usually too narrow, so it needn't be nearer the real one than the gap without."], "caution": "Some of these results are doubtful; see the notes after them.", "values": {"sites": {"Sr1": {"Vzz_1e21_V_per_m2": 0.42, "asymmetry": 0.0, "isotope": "87Sr", "quadrupole_coupling_size_MHz": 3.11, "highest_NQR_line_MHz": 0.519}, "Sr2": {"Vzz_1e21_V_per_m2": -0.44, "asymmetry": 0.0, "isotope": "87Sr", "quadrupole_coupling_size_MHz": 3.27, "highest_NQR_line_MHz": 0.545}, "Sr3": {"Vzz_1e21_V_per_m2": 0.27, "asymmetry": 0.97, "isotope": "87Sr", "quadrupole_coupling_size_MHz": 1.99, "highest_NQR_line_MHz": 0.306}, "Ca": {"Vzz_1e21_V_per_m2": 0.119, "asymmetry": 0.85, "Vzz_axis": "at 42° to its shortest bond (to Te)", "isotope": "43Ca", "quadrupole_coupling_size_MHz": 0.118, "highest_NQR_line_MHz": 0.023}, "Te1": {"Vzz_1e21_V_per_m2": -0.155, "asymmetry": 0.0}, "Te2": {"Vzz_1e21_V_per_m2": -3.78, "asymmetry": 0.04}}}, "structure": {"cell": {"a": 9.26, "c": 22.692}, "sites": [["Sr", "3a", 0, 0, 0], ["Sr", "3b", 0, 0, 0.5], ["Sr", "9d", 0.5, 0, 0.5], ["Ca", "9e", 0.5, 0, 0], ["Te", "6c", 0, 0, 0.2542], ["Te", "18h", 0.1638, 0.8362, 0.5862]], "relaxed_in": "r²SCAN+rVV10", "starting_structure": "a calculated one from the Alexandria database"}, "ground_state": {"method": "r²SCAN+rVV10", "program": "dft", "energy_above_hull_meV_per_atom": 9, "magnetic_order": "none"}, "notes_on_the_results": {"notes": ["Where the asymmetry is near 1, Vzz's sign and axis say little."]}, "run_times": {"this_property": ["r²SCAN+rVV10 single point with electric field gradients (16 atoms, 4×4×4 k-mesh): 25 s on 4 vCPUs (AMD EPYC)."]}}